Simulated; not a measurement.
{"formula": "Mg3Ge2O5(OH)4", "space_group": "P31m", "property": "relaxed structure and formation energy", "method": {"name": "r²SCAN+rVV10", "program": "dft", "known_error": "On layered crystals in our tests, it missed measured formation enthalpies by 0.08 eV per atom and volumes by 1.9% on average. Its competing phases and elements may have used any of our builds. Put on one zero, their energies agreed within 0.13 meV per atom in nine of ten, but about one magnetic run in fifty ended in another state."}, "notes": ["The hull is built from a list of measured and predicted phases of these elements, in the same method. Most of those were relaxed by a learned potential and then loosely by DFT, which in a few left the potential's cell as it was.", "The formation energy leaves out zero-point energy, which matters with so much hydrogen.", "A label such as O1 counts that element's sites, in the structure's order.", "Our list of phases has no other structure of this formula, so none was compared.", "The gap in r²SCAN+rVV10 is typically 20 to 30% too narrow, by our tests."], "structure": {"cell": {"a": 5.4, "c": 7.397}, "sites": [["Mg", "3c", 0.33, 0, 0], ["Ge", "2b", "1/3", "2/3", 0.3888], ["O", "1a", 0, 0, 0.1528], ["O", "2b", "1/3", "2/3", 0.1573], ["O", "3c", 0.5811, 0, 0.4837], ["O", "3c", 0.6647, 0, 0.8726], ["H", "1a", 0, 0, 0.2827], ["H", "3c", 0.6575, 0, 0.7423]], "relaxed_in": "r²SCAN+rVV10", "before_relaxation": {"source": "a calculated one from the Open Quantum Materials Database", "space_group": "P31m", "cell": {"a": 5.334, "c": 7.274}, "sites": [["Mg", "3c", 0.3293, 0, 0], ["Ge", "2b", "1/3", "2/3", 0.3954], ["O", "1a", 0, 0, 0.1576], ["O", "2b", "1/3", "2/3", 0.1599], ["O", "3c", 0.6042, 0, 0.4919], ["O", "3c", 0.6641, 0, 0.8704], ["H", "1a", 0, 0, 0.2906], ["H", "3c", 0.6563, 0, 0.7364]]}}, "values": {"formation_energy_eV_per_atom": -2.056, "energy_above_hull_meV_per_atom": 0, "cohesive_energy_eV_per_atom": 4.75, "band_gap_eV": 3.54, "gap_is_direct": true, "least_direct_gap_eV": 3.54, "density_g_per_cm3": 3.26, "volume_Å3_per_atom": 10.38, "magnetic_order": "none", "dimensions_of_bonding": 2, "is_polar": true, "nearest_neighbours_Å": {"O–H": 0.96, "Ge–O": 1.71, "Mg–O": 2.03}, "neighbours": {"Mg": "6 O at 2.03 to 2.15 Å [MgO₆ octahedron, angles 83 to 101°]", "Ge": "4 O (1 at 1.71 and 3 at 1.76 Å) [GeO₄ tetrahedron, angles 105 to 113°]", "O1 and O4": "1 H at 0.96 Å and 3 Mg at 2.03 to 2.11 Å", "O2": "1 Ge at 1.71 Å and 3 Mg at 2.15 Å", "O3": "2 Ge at 1.76 Å (124° apart)", "H1": "1 O at 0.96 Å, facing 3 O at 2.71 Å (O–H···O 123°)", "H2": "1 O at 0.96 Å, facing 1 O at 1.96 Å (O–H···O 170°)"}, "shortest_distances_of_other_pairs_Å": {"Mg–Mg": 3.09, "Ge–Ge": 3.12, "Mg–Ge": 3.4}, "lowest_mixture_of_other_formulas": [{"formula": "MgGe(OH)6", "space_group": "P1", "share_of_atoms": 0.518, "formation_energy_eV_per_atom": -1.56, "structure_is_from": "our own calculations"}, {"formula": "Mg2GeO4", "space_group": "Fd-3m", "share_of_atoms": 0.389, "formation_energy_eV_per_atom": -2.626, "structure_is_from": "the Materials Project"}, {"formula": "MgGeO3", "space_group": "R-3", "share_of_atoms": 0.093, "formation_energy_eV_per_atom": -2.409, "structure_is_from": "the Materials Project"}], "energy_above_that_mixture_meV_per_atom": -3}, "notes_on_the_results": {"notes": ["DFT reaches this structure both by itself and after a learned potential has taken the relaxation's first steps. No distortion of lower symmetry was looked for, except any that an order of spins or orbitals brings, so the crystal may be unstable against one.", "Through its 6 O, Mg shares edges with 6 Mg, and corners with 2 Ge. Through its 4 O, Ge shares corners with 3 Mg and 3 Ge (Ge–O–Ge 124°).", "The strongest bonds, judged by their lengths, form layers, and the shortest contact between those is O–H at 1.96 Å. Between atoms other than H it is O–O at 2.91 Å.", "The formation energy is relative to hcp Mg, diamond Ge, O₂ molecules and H₂ molecules.", "No moments survive from a start with parallel spins.", "The band gap is direct, at Γ. The valence bands are as high at A, to within 0.01 eV."]}, "run_times": {"relaxation_and_ground_state": ["The learned potential PET-MAD, first guess at the structure, which DFT may not use (18 atoms): 16 s on 4 vCPUs (AMD EPYC).", "r²SCAN+rVV10 single point, 2 runs (18 atoms, spin-polarised): 15 s (48 k-points) and 19 s (81 k-points) on 4 vCPUs (AMD EPYC).", "r²SCAN+rVV10 relaxation, 3 runs (18 atoms, 48 k-points): from 13 s (6 steps) to 19 s (8 steps) on 4 vCPUs (AMD EPYC), summing to 45 s.", "r²SCAN+rVV10 relaxation (18 atoms, 245 k-points, 2 steps): 11 s on 16 vCPUs (AMD EPYC).", "r²SCAN+rVV10 single point with band energies (18 atoms, 48 k-points, bands at 55 k-points): 10 s on 16 vCPUs (Intel Xeon).", "r²SCAN+rVV10 single point with band energies (18 atoms, 48 k-points, bands at 7 k-points): 7 s on 4 vCPUs (AMD EPYC).", "Together these used 12 vCPU-minutes."]}}